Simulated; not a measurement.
{"title": "The residual resistivity of Ru (hcp) with Mo on sites of Ru, 12.0 for each 100 of all its sites", "composition, at.%": {"Ru": 88.0, "Mo": 12.0}, "the perfect crystal": "Ru (hcp), P6_3/mmc (194)", "series": ["The residual resistivity of Ru (hcp) with Mo on sites of Ru", "The residual resistivity of Ru (hcp) with defects, about 12 for each 100 of all the crystal's sites", "The residual resistivity of metals with Mo on sites of the host, about 12 for each 100 of all the crystal's sites"], "method": "The Kubo–Greenwood formula, summed by our own script on the levels and velocities of plane-wave PAW DFT in VASP 6.6.1, in r²SCAN, PBEsol and LDA, all on structures that PBEsol relaxed at 400 eV on 2×2×2 k-points. Each method has one self-consistent run on each cell, on 8 other inequivalent k-points, at 400 eV, with a Gaussian smearing of 0.1 eV and the PBE PAW datasets Mo and Ru. The runs have no spin, and no moments were tried. A periodic cell conducts perfectly by itself, so each one's conductivity, as a mean over directions, was summed with an added scattering rate η of 0.1 to 0.5 eV (a Lorentzian's half width), and fitted to 1/(ρ + aη) + cη. The result is the cells' mean ρ, and the extrapolation is our own. The atoms are at rest, so it leaves out phonons, as well as grain boundaries, surfaces, spin–orbit coupling and localisation beyond the cell.", "structures found by": "Three supercells of different shapes each had 192 Ru sites. In each, 23 random Ru atoms were replaced by Mo. Each cell was shaken and relaxed on the learned potential PET-MAD, and PBEsol then relaxed its atoms and its cell. The disorder is frozen in, and wasn't annealed. We didn't calculate whether the crystal would hold so much, or would hold it in this form, so a real film may instead have other defects, clusters or a second phase.", "our tests": "We compared about 680 of our results with about 3 defects for each 100 sites, in PBEsol, with the dilute limit by another method and program, which they needn't match exactly. In hosts with ample carriers, about 530 defects with no spin gave a median of 0.99 times that limit, with four fifths between 0.78 and 1.22 times, and all between 0.3 and 2.5. Another 70 weak scatterers, whose limit is under 5 µΩ·cm, gave 0.8 to 2.3 times, and 34 that were run with spin 0.2 to 1.9. In semimetals and other hosts with few carriers, 46 gave 0.1 to 3.3 times. That leaves out the cases that we call unresolved and ten whose guests lay in another place, and no larger amount was compared. The functionals share these errors, so their spread is no bound on them.", "lab check": "This method narrowly passed its lab check on crystals. r²SCAN (or PBEsol, for three with moments) was off by a factor of 1.32 on average, where our limit for passing is 1.35, against the measured residual resistivities of 21 crystals with 2 to 26% of vacancies or solutes. It gave 0.6 to 1.3 times the measured value, but 3.5 times for one nitride whose perfect crystal is unstable. It put in the right order all ten pairs that differ only in amount, and whose measured values differ by over 20%. None had interstitials or exchanged atoms, and none was of NiAl, TiN, Ru, Mo, Rh or Ir.", "results": {"r²SCAN": {"the residual resistivity, in µΩ·cm": 15.0, "the same from each cell alone, µΩ·cm": [14.5, 15.1, 15.3], "the same from η of 0.2 to 0.6 eV, µΩ·cm": 16.2, "the same for the perfect crystal, which should give zero, µΩ·cm": 0.3, "states at the Fermi level, per eV and atom": 0.75, "the perfect crystal's states there": 0.83}, "PBEsol": {"the residual resistivity, in µΩ·cm": 14.5, "the same from each cell alone, µΩ·cm": [14.1, 14.7, 14.8], "the same from η of 0.2 to 0.6 eV, µΩ·cm": 15.8, "the same for the perfect crystal, which should give zero, µΩ·cm": 0.3, "states at the Fermi level, per eV and atom": 0.78, "the perfect crystal's states there": 0.85}, "LDA": {"the residual resistivity, in µΩ·cm": 14.8, "the same from each cell alone, µΩ·cm": [14.4, 15.0, 14.8], "the same from η of 0.2 to 0.6 eV, µΩ·cm": 16.0, "the same for the perfect crystal, which should give zero, µΩ·cm": 0.3, "states at the Fermi level, per eV and atom": 0.77, "the perfect crystal's states there": 0.86}}, "the methods' range, as % of their mean": 3, "the resistivity over the number of defects for each 100 of all the sites, µΩ·cm": {"r²SCAN": 1.3, "PBEsol": 1.2, "LDA": 1.2}, "each element's rough share of the states at the Fermi level within the atoms' spheres, in r²SCAN, %": {"Ru": 89, "Mo": 11}, "the relaxed cells, in PBEsol": {"density, g/cm³": 12.4, "the perfect crystal's density, g/cm³": 12.7, "swelling over the perfect crystal with as many sites, % by volume (unsure by 0.5 points or more)": 1.7, "the largest principal strain of any cell against the perfect crystal, at equal volumes, % (unsure by up to 2 points)": 0.2, "rms move of the atoms from their sites, Å": 0.03, "shortest and typical distance from an atom of the first element to the nearest of the second, Å": {"Mo–Mo": [2.64, 2.72], "Mo–Ru": [2.58, 2.62], "Ru–Ru": [2.6, 2.62]}}, "the first cell": {"vectors, Å": [[5.4, -9.353, -8.538], [10.799, -0.001, 8.538], [-5.397, -9.349, 8.536]], "atoms, Å": [["Mo", 0.01, -12.48, 1.12], ["Mo", 4.07, -14.81, 5.33], ["Mo", 5.43, -12.48, 5.35], ["Mo", 4.04, -10.15, 1.02], ["Mo", 4.01, -10.13, 5.34], ["Mo", 4.02, -8.56, 3.19], ["Mo", 2.71, -7.79, 9.6], ["Mo", 8.13, -17.16, 5.27], ["Mo", 6.74, -8.58, -1.06], ["Mo", 5.39, -6.21, 3.23], ["Mo", 5.39, -6.23, 7.48], ["Mo", 9.48, -14.8, 5.36], ["Mo", 8.07, -12.45, 1.05], ["Mo", 6.73, -8.58, -5.37], ["Mo", 10.8, -10.9, 3.24], ["Mo", 10.8, -10.9, 7.42], ["Mo", 8.12, -7.81, -3.2], ["Mo", 6.76, -3.86, 3.19], ["Mo", 10.84, -12.51, 1.06], ["Mo", 10.77, -10.91, -1.04], ["Mo", 6.76, -0.82, 5.27], ["Mo", 12.15, -8.53, -1.0], ["Mo", 1.36, -3.89, -1.07], ["Ru", 1.35, -14.82, 1.06], ["Ru", 2.69, -15.58, 3.17], ["Ru", 1.37, -13.27, 3.22], ["Ru", 0.0, -12.47, 5.32], ["Ru", 1.36, -13.24, 7.47], ["Ru", -1.36, -10.13, 5.33], ["Ru", 0.0, -10.91, 7.45], ["Ru", -2.69, -7.79, 5.34], ["Ru", -1.35, -8.58, 7.45], ["Ru", 2.71, -17.15, 1.06], ["Ru", 4.07, -17.93, 3.17], ["Ru", 5.41, -15.57, 7.48], ["Ru", 2.7, -12.48, 1.04], ["Ru", 4.04, -13.24, 3.18], ["Ru", 2.67, -12.46, 5.34], ["Ru", 4.04, -13.24, 7.48], ["Ru", 1.35, -10.11, 1.07], ["Ru", 2.67, -10.92, 3.21], ["Ru", 1.35, -10.13, 5.34], ["Ru", 2.69, -10.91, 7.48], ["Ru", 1.35, -10.15, 9.6], ["Ru", 2.72, -10.9, 11.72], ["Ru", 0.0, -7.8, 1.07], ["Ru", 1.34, -8.57, 3.21], ["Ru", 0.0, -7.79, 5.32], ["Ru", 1.35, -8.58, 7.46], ["Ru", -0.02, -7.79, 9.57], ["Ru", 1.34, -8.57, 11.71], ["Ru", -1.34, -5.46, 5.34], ["Ru", -0.01, -6.24, 7.46], ["Ru", 4.05, -14.81, 1.06], ["Ru", 5.41, -15.59, 3.19], ["Ru", 2.7, -12.47, -3.21], ["Ru", 4.04, -13.25, -1.07], ["Ru", 6.75, -14.8, 5.35], ["Ru", 8.1, -15.58, 7.49], ["Ru", 5.4, -12.49, 1.07], ["Ru", 6.76, -13.26, 3.2], ["Ru", 6.77, -13.26, 7.49], ["Ru", 5.41, -12.47, 9.6], ["Ru", 6.76, -13.24, 11.75], ["Ru", 4.06, -10.13, -3.19], ["Ru", 5.39, -10.93, -1.08], ["Ru", 5.41, -10.92, 3.2], ["Ru", 5.41, -10.9, 7.49], ["Ru", 4.04, -10.15, 9.58], ["Ru", 5.41, -10.91, 11.73], ["Ru", 2.69, -7.79, -3.21], ["Ru", 4.03, -8.58, -1.07], ["Ru", 2.68, -7.78, 1.07], ["Ru", 2.7, -7.78, 5.36], ["Ru", 4.03, -8.58, 7.48], ["Ru", 4.08, -8.58, 11.74], ["Ru", 9.46, -17.94, 7.47], ["Ru", 1.35, -5.45, 1.07], ["Ru", 2.68, -6.22, 3.19], ["Ru", 1.34, -5.46, 5.31], ["Ru", 2.69, -6.23, 7.47], ["Ru", 6.73, -14.82, 1.04], ["Ru", 8.1, -15.57, 3.19], ["Ru", 0.0, -3.12, 1.06], ["Ru", 1.34, -3.89, 3.18], ["Ru", 5.39, -12.48, -3.22], ["Ru", 6.74, -13.26, -1.09], ["Ru", 9.45, -14.81, 9.61], ["Ru", 0.0, -15.57, 3.2], ["Ru", 8.12, -12.44, 5.33], ["Ru", 9.45, -13.24, 7.5], ["Ru", 8.1, -12.45, 9.62], ["Ru", -1.36, -13.25, 3.21], ["Ru", 6.75, -10.12, 1.07], ["Ru", 8.09, -10.92, 3.22], ["Ru", 6.76, -10.11, 5.35], ["Ru", 8.09, -10.92, 7.48], ["Ru", 6.77, -10.13, 9.62], ["Ru", 8.1, -10.91, 11.74], ["Ru", 6.77, -10.14, 13.88], ["Ru", -2.69, -10.9, 7.46], ["Ru", 5.37, -7.78, -3.21], ["Ru", 5.4, -7.78, 1.06], ["Ru", 6.77, -8.58, 3.19], ["Ru", 5.42, -7.8, 5.35], ["Ru", 6.77, -8.58, 7.48], ["Ru", 5.43, -7.8, 9.61], ["Ru", 6.77, -8.57, 11.75], ["Ru", 5.43, -7.8, 13.88], ["Ru", -4.04, -8.58, 7.48], ["Ru", 4.05, -5.46, -3.2], ["Ru", 5.39, -6.21, -1.06], ["Ru", 4.04, -5.45, 1.06], ["Ru", 4.03, -5.46, 5.31], ["Ru", 4.06, -5.48, 9.61], ["Ru", 5.41, -6.24, 11.72], ["Ru", 10.81, -15.58, 7.46], ["Ru", -2.7, -12.45, 5.33], ["Ru", 4.05, -3.9, -1.09], ["Ru", 2.7, -3.11, 1.07], ["Ru", 4.03, -3.89, 3.18], ["Ru", 2.69, -3.11, 5.33], ["Ru", 4.04, -3.9, 7.45], ["Ru", 9.44, -13.25, 3.2], ["Ru", 1.35, -0.8, 1.05], ["Ru", 2.7, -1.55, 3.18], ["Ru", 6.74, -10.15, -3.22], ["Ru", 8.09, -10.92, -1.08], ["Ru", -0.01, -17.14, 1.06], ["Ru", 10.82, -12.49, 5.34], ["Ru", 1.37, -13.26, -1.07], ["Ru", 9.43, -10.12, 1.08], ["Ru", 9.43, -10.12, 5.35], ["Ru", 9.43, -10.12, 9.61], ["Ru", 0.0, -10.9, 3.19], ["Ru", 9.45, -8.56, -1.05], ["Ru", 8.1, -7.78, 1.08], ["Ru", 9.45, -8.56, 3.22], ["Ru", 8.09, -7.78, 5.34], ["Ru", 9.45, -8.56, 7.48], ["Ru", 8.11, -7.79, 9.6], ["Ru", -1.35, -8.57, 3.21], ["Ru", 1.32, -14.81, 5.34], ["Ru", 8.09, -6.21, -1.05], ["Ru", 6.75, -5.45, 1.06], ["Ru", 8.12, -6.24, 3.21], ["Ru", 6.77, -5.44, 5.34], ["Ru", 8.12, -6.24, 7.48], ["Ru", 6.78, -5.48, 9.61], ["Ru", 8.12, -6.24, 11.75], ["Ru", 12.17, -14.82, 5.33], ["Ru", 2.71, -15.59, -1.08], ["Ru", 5.39, -3.13, 1.05], ["Ru", 5.4, -3.14, 5.34], ["Ru", 6.78, -3.89, 7.45], ["Ru", 12.18, -13.26, 3.21], ["Ru", -1.36, -10.12, 9.58], ["Ru", 5.37, -1.56, 3.19], ["Ru", 9.42, -10.14, -3.23], ["Ru", 12.18, -10.11, 5.33], ["Ru", 2.7, -10.94, -1.08], ["Ru", 10.79, -7.78, 1.11], ["Ru", 12.15, -8.55, 3.2], ["Ru", 10.8, -7.78, 5.34], ["Ru", 1.34, -8.56, -1.06], ["Ru", 9.45, -5.45, 1.08], ["Ru", 10.81, -6.22, 3.21], ["Ru", 9.46, -5.46, 5.33], ["Ru", 10.8, -6.24, 7.48], ["Ru", 9.46, -5.46, 9.6], ["Ru", -0.01, -6.24, 3.2], ["Ru", 2.71, -12.47, 9.61], ["Ru", 9.47, -3.9, 3.2], ["Ru", 8.12, -3.12, 5.35], ["Ru", 9.45, -3.91, 7.48], ["Ru", 8.1, -3.1, 9.61], ["Ru", -1.35, -3.91, 3.2], ["Ru", 8.12, -1.56, 7.48], ["Ru", 12.18, -10.13, 1.08], ["Ru", 13.52, -10.92, 3.21], ["Ru", 5.41, -17.15, 5.33], ["Ru", 13.52, -7.78, 1.08], ["Ru", 4.03, -8.58, -5.34], ["Ru", 6.75, -14.8, 9.64], ["Ru", 13.5, -6.23, 3.21], ["Ru", 12.15, -5.46, 5.33], ["Ru", 2.7, -6.23, -1.08], ["Ru", 10.8, -3.12, 5.33], ["Ru", 4.07, -10.14, 13.87], ["Ru", 10.8, -1.55, 7.46], ["Ru", 14.85, -10.13, 1.09], ["Ru", 5.39, -10.92, -5.35]]}, "run_times": ["relaxations with the learned potential PET-MAD, and not DFT, 4 runs (192 atoms): 20 to 36 s each on 4 vCPUs (AMD EPYC, Intel Xeon).", "PBEsol relaxation, in VASP, 4 runs (192 atoms): 1,174 to 2,113 s each on 32 vCPUs (AMD EPYC).", "r²SCAN single point with optical matrix elements, in VASP, 6 runs (192 atoms): 1,785 to 3,988 s each on 32 vCPUs (AMD EPYC, Intel Xeon).", "PBEsol single point with optical matrix elements, in VASP, 6 runs (192 atoms): 1,512 to 2,867 s each on 32 vCPUs (AMD EPYC, Intel Xeon).", "LDA single point with optical matrix elements, in VASP, 6 runs (192 atoms): 1,861 to 3,692 s each on 32 vCPUs (AMD EPYC)."]}